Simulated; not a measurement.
{"material": "amorphous SiO₂/largely crystalline HfO₂ with an oxide layer of 75% Al and 25% V", "family": "dipole layers between amorphous silica and largely crystalline hafnia", "design": {"dopant": "V", "codopant": "Al", "share": 75}, "added_cations_1e14_per_cm2": {"Al": 5.44, "V": 1.81}, "method": "Learned potentials made this structure. NEP89 quenched the two films, and PET-MAD relaxed them, and then, with every mass set to 25 u, melted the middle of the stack at 5000 K, held it at 3200 K for 4.5 ps, cooled it to 1400 K in 9 ps and then to 100 K, and relaxed it. r²SCAN at 500 eV (PAW, Γ point, dipole correction) then relaxed it for up to 12 steps, towards 0.12 eV/Å. Atoms tagged 0 stayed where the potentials put them, and those tagged 2 moved as one body. The undoped stacks' and crystalline oxides' values were calculated beforehand in the DFT code, with the same PAW files. A threshold shift is the vacuum step of a blank, which is the same stack with a layer of HfO₂, less this stack's.", "check_against_measurements": "This method missed its check: for six elements, differences between mean shifts were 0.32 V off, where 0.25 was allowed and predicting no change gives 0.44. That supports a large change's direction, and not its size. The other quantities are unchecked. Measured with Al alone, in other stacks: +40 mV for each 10¹⁴/cm² (Suarez-Segovia et al., IEEE Electron Device Letters), and +0.12 V for 0.56 nm of its oxide (Zheng et al., IEEE Transactions on Electron Devices, 2022). No measured shift was compared for V.", "limits": "There is no silicon channel, gate metal or fixed charge, and the layer was put at the interface by hand. The potentials have no explicit long-range electrostatics. PET-MAD's energies favour large dipoles more than r²SCAN's do, so it probably exaggerates differences between layers. The slab's free faces can set its gap. The melt's height is fixed by an assumed volume for each oxide, which the added thickness mostly repeats.", "note": "This is one small glass. Its step scatters from glass to glass by 0.6 to 1.2 V, depending on the layer, so only the mean of many is a prediction. A state's shares are as the DFT code divides it among the atoms, and another division would give other shares.", "zero_of_the_shifts": "The blank only adds HfO₂ to HfO₂, which should shift nothing, yet its vacuum step lies 0.26 ± 0.05 V from that of the stack with no layer, for an unknown cause. So the zero of these shifts is unsure by about that much, and those from the blank were mostly more negative than the measured ones.", "threshold_shift_of_all_cells_V": {"mean": 0.284, "standard_error": 0.077, "cells": 127, "mean_from_the_stack_with_no_layer": 0.555}, "r2SCAN": {"vacuum_step_hafnia_less_silica_eV": -0.372, "slab_gap_eV": 2.765, "highest_filled_state_shares": {"O": 0.95, "Si": 0.0, "Hf": 0.03, "Al": 0.02, "V": 0.0}, "lowest_empty_state_shares": {"O": 0.28, "Si": 0.0, "Hf": 0.02, "Al": 0.01, "V": 0.68}, "threshold_shift_V": -1.324, "largest_force_left_eV_per_angstrom": 0.047, "dopants": {"Al": {"effective_coordination_number": 4.2, "oxygen_bond_angstrom": 1.782, "share_of_its_oxygens_on_Si": 0.24, "share_of_its_oxygens_on_Hf": 0.52}, "V": {"effective_coordination_number": 3.95, "oxygen_bond_angstrom": 1.706, "share_of_its_oxygens_on_Si": 0.12, "share_of_its_oxygens_on_Hf": 0.38}}, "Si_O_Si_bridges": 45, "oxygens_on_one_Si": 6, "O_O_bonds": 0}, "structure_from_the_learned_potentials": {"cell_angstrom": [10.5, 10.5, 29.0], "elements": "O O O O O Si Si O O O O O O O Si O O Si O O O Si Si Si Si O O Si O O O Si O Si O O O O O O O Si O O O Si O Si O O Si Si O O Si O Si O O Si Si O O O Si O Si O O Si O Si O O O O Hf Hf O Hf Hf O O O O O O O O Hf O O Hf Hf O Hf O Hf Hf O O O Hf O Hf Hf O Hf O Hf O O O O Hf O Hf Hf O Hf O Hf O Hf O O O O O O O O O O O O O O O Hf Hf Hf O O Al O O O Al O O O Al V V O Al Al O O O O O O O Al", "tags": "0001000011000001111000010111010011111001001001101011111011010011100111102112122122111112222121222111112112221121221212221112111222121122212121121111111111111111111111", "positions_angstrom": [[8.595, 2.858, 5.273], [7.49, 2.323, 7.584], [4.572, 2.184, 7.868], [4.656, 6.487, 11.884], [8.938, 7.068, 8.525], [7.246, 3.088, 6.175], [4.482, 1.883, 6.279], [7.182, 4.684, 6.457], [7.244, 0.307, 11.224], [4.87, 0.117, 9.433], [0.291, 10.341, 7.938], [3.583, 8.041, 5.822], [9.866, 8.601, 6.232], [5.073, 6.066, 6.386], [10.054, 2.414, 5.876], [10.185, 4.417, 11.342], [2.253, 5.546, 11.957], [5.22, 1.613, 9.187], [4.197, 2.717, 14.594], [5.875, 2.416, 5.595], [7.478, 7.368, 6.423], [3.532, 6.531, 6.426], [8.811, 2.454, 8.506], [4.493, 8.088, 11.81], [6.568, 6.095, 6.96], [8.675, 3.838, 9.253], [2.551, 10.309, 10.618], [4.37, 4.222, 13.939], [2.935, 6.519, 7.946], [3.605, 4.846, 9.845], [10.207, 0.818, 5.538], [3.209, 9.513, 6.409], [4.312, 4.001, 12.315], [10.09, 8.699, 11.703], [0.739, 9.541, 12.442], [2.444, 0.818, 13.208], [9.011, 1.162, 9.422], [2.65, 5.409, 5.612], [6.499, 6.269, 8.581], [8.04, 3.017, 11.592], [4.184, 0.282, 6.034], [2.167, 3.931, 6.153], [1.114, 5.739, 9.784], [8.343, 9.506, 8.05], [10.048, 2.59, 7.486], [7.686, 6.798, 9.574], [5.813, 4.809, 14.346], [9.527, 10.202, 8.948], [7.939, 5.713, 10.756], [0.786, 3.398, 5.45], [3.723, 5.223, 11.424], [2.266, 10.039, 12.273], [9.963, 9.341, 10.206], [4.162, 8.291, 10.215], [0.698, 5.692, 11.502], [2.064, 4.099, 7.787], [3.554, 9.604, 9.547], [3.278, 8.789, 12.624], [1.741, 9.798, 5.814], [8.702, 4.267, 10.808], [8.673, 8.107, 7.256], [3.147, 9.31, 8.012], [10.477, 7.154, 11.592], [5.859, 8.832, 12.27], [7.255, 9.196, 11.542], [3.262, 2.797, 5.748], [2.335, 5.307, 8.858], [7.262, 8.217, 10.235], [5.944, 2.374, 10.333], [6.93, 1.852, 11.663], [8.611, 8.887, 12.371], [0.245, 10.005, 6.348], [3.924, 2.675, 23.66], [1.945, 4.305, 18.174], [2.586, 1.019, 16.365], [1.482, 2.674, 23.72], [9.29, 0.753, 19.549], [2.631, 4.423, 23.295], [9.132, 7.923, 21.706], [8.429, 1.253, 16.475], [0.043, 6.173, 22.196], [9.172, 9.678, 23.656], [4.769, 4.304, 18.054], [2.698, 2.169, 19.534], [1.537, 3.017, 15.084], [4.968, 0.864, 18.199], [2.49, 7.051, 18.725], [9.172, 2.678, 23.659], [6.73, 2.676, 23.713], [2.63, 0.923, 23.294], [6.411, 0.926, 21.895], [7.858, 6.431, 19.562], [7.877, 4.425, 23.287], [3.402, 3.944, 19.549], [1.482, 9.672, 23.719], [0.045, 2.675, 22.19], [9.134, 0.932, 21.702], [9.998, 9.041, 16.302], [0.462, 3.057, 16.933], [4.825, 0.15, 14.646], [5.008, 9.808, 20.122], [6.533, 2.189, 16.106], [2.631, 7.922, 23.296], [7.563, 1.366, 18.514], [0.899, 6.075, 18.033], [5.293, 6.176, 22.186], [6.407, 4.426, 21.896], [7.878, 7.924, 23.288], [7.767, 9.621, 20.055], [5.948, 2.634, 18.079], [3.884, 0.926, 21.708], [9.316, 2.907, 15.91], [6.731, 6.176, 23.712], [3.924, 9.678, 23.666], [9.116, 8.126, 19.526], [3.882, 7.929, 21.709], [3.954, 8.025, 19.575], [7.88, 0.926, 23.286], [1.159, 0.924, 21.904], [0.046, 9.673, 22.189], [10.427, 6.167, 19.993], [9.004, 4.536, 19.644], [10.021, 7.872, 14.816], [5.293, 2.675, 22.187], [5.098, 2.607, 20.064], [9.946, 4.51, 17.949], [9.886, 2.691, 20.087], [1.157, 4.426, 21.909], [1.484, 6.173, 23.727], [3.927, 6.176, 23.663], [10.436, 9.643, 20.081], [6.732, 9.676, 23.714], [4.812, 6.142, 20.067], [6.343, 1.906, 13.108], [9.128, 4.431, 21.704], [3.88, 4.429, 21.706], [9.172, 6.175, 23.667], [8.232, 5.955, 14.435], [1.159, 7.92, 21.907], [6.497, 9.894, 18.486], [5.293, 9.676, 22.19], [6.196, 5.882, 18.591], [9.948, 7.467, 17.743], [6.409, 7.926, 21.897], [1.57, 4.733, 14.578], [2.858, 9.936, 18.953], [5.677, 7.94, 18.436], [3.226, 5.162, 14.5], [5.646, 1.643, 14.657], [6.769, 5.954, 16.67], [6.75, 9.941, 16.483], [0.653, 5.493, 15.936], [9.965, 6.19, 14.665], [6.67, 6.182, 15.018], [2.784, 10.014, 17.194], [10.214, 1.372, 17.765], [5.443, 9.307, 15.506], [3.932, 0.891, 19.778], [5.941, 7.722, 14.823], [8.78, 9.667, 17.92], [0.423, 5.417, 13.427], [1.428, 9.141, 16.726], [7.233, 4.057, 18.842], [9.351, 0.084, 15.278], [4.049, 9.047, 16.642], [2.705, 1.675, 14.701]]}, "structure_after_r2SCAN": {"cell_angstrom": [10.5, 10.5, 29.0], "elements": "O O O O O Si Si O O O O O O O Si O O Si O O O Si Si Si Si O O Si O O O Si O Si O O O O O O O Si O O O Si O Si O O Si Si O O Si O Si O O Si Si O O O Si O Si O O Si O Si O O O O Hf Hf O Hf Hf O O O O O O O O Hf O O Hf Hf O Hf O Hf Hf O O O Hf O Hf Hf O Hf O Hf O O O O Hf O Hf Hf O Hf O Hf O Hf O O O O O O O O O O O O O O O Hf Hf Hf O O Al O O O Al O O O Al V V O Al Al O O O O O O O Al", "tags": "0001000011000001111000010111010011111001001001101011111011010011100111102112122122111112222121222111112112221121221212221112111222121122212121121111111111111111111111", "positions_angstrom": [[8.595, 2.858, 5.273], [7.49, 2.323, 7.584], [4.572, 2.184, 7.868], [4.733, 6.405, 11.839], [8.938, 7.068, 8.525], [7.246, 3.088, 6.175], [4.482, 1.883, 6.279], [7.182, 4.684, 6.457], [7.24, 0.287, 11.202], [4.809, 0.136, 9.476], [0.291, 10.341, 7.938], [3.583, 8.041, 5.822], [9.866, 8.601, 6.232], [5.073, 6.066, 6.386], [10.054, 2.414, 5.876], [10.207, 4.368, 11.274], [2.268, 5.727, 11.917], [5.181, 1.617, 9.204], [4.105, 2.503, 14.526], [5.875, 2.416, 5.595], [7.478, 7.368, 6.423], [3.532, 6.531, 6.426], [8.811, 2.454, 8.506], [4.519, 8.005, 11.769], [6.568, 6.095, 6.96], [8.647, 3.836, 9.243], [2.503, 10.186, 10.613], [4.256, 4.022, 13.904], [2.935, 6.519, 7.946], [3.585, 4.819, 9.842], [10.207, 0.818, 5.538], [3.209, 9.513, 6.409], [4.137, 3.91, 12.278], [10.052, 8.635, 11.692], [0.734, 9.393, 12.456], [2.422, 0.676, 13.173], [9.017, 1.163, 9.421], [2.65, 5.409, 5.612], [6.499, 6.269, 8.581], [8.054, 2.991, 11.589], [4.184, 0.282, 6.034], [2.167, 3.931, 6.153], [1.101, 5.726, 9.765], [8.343, 9.506, 8.05], [10.048, 2.59, 7.486], [7.691, 6.784, 9.574], [5.726, 4.567, 14.269], [9.527, 10.202, 8.948], [7.941, 5.695, 10.754], [0.786, 3.398, 5.45], [3.695, 5.214, 11.417], [2.252, 9.89, 12.256], [9.953, 9.331, 10.208], [4.208, 8.241, 10.174], [0.692, 5.665, 11.496], [2.064, 4.099, 7.787], [3.55, 9.554, 9.551], [3.272, 8.644, 12.58], [1.741, 9.798, 5.814], [8.703, 4.248, 10.801], [8.673, 8.107, 7.256], [3.147, 9.31, 8.012], [10.371, 7.075, 11.567], [5.853, 8.792, 12.237], [7.245, 9.178, 11.526], [3.262, 2.797, 5.748], [2.335, 5.307, 8.858], [7.264, 8.206, 10.216], [5.955, 2.369, 10.321], [6.934, 1.833, 11.64], [8.586, 8.861, 12.362], [0.245, 10.005, 6.348], [3.723, 2.245, 23.582], [1.809, 3.916, 18.078], [2.503, 0.794, 16.3], [1.282, 2.244, 23.642], [9.109, 0.329, 19.481], [2.431, 3.994, 23.216], [8.931, 7.494, 21.628], [8.285, 0.909, 16.412], [-0.158, 5.743, 22.118], [8.972, 9.249, 23.578], [4.615, 3.903, 17.959], [2.534, 1.768, 19.438], [1.43, 2.808, 15.053], [4.785, 0.456, 18.099], [2.322, 6.66, 18.649], [8.971, 2.248, 23.58], [6.53, 2.246, 23.635], [2.43, 0.494, 23.215], [6.211, 0.496, 21.817], [7.687, 6.025, 19.448], [7.677, 3.996, 23.209], [3.251, 3.545, 19.461], [1.281, 9.242, 23.641], [-0.156, 2.246, 22.112], [8.934, 0.502, 21.624], [9.893, 8.735, 16.278], [0.359, 2.629, 16.912], [4.881, -0.104, 14.456], [4.828, 9.403, 20.044], [6.409, 1.883, 16.047], [2.43, 7.493, 23.218], [7.391, 0.964, 18.453], [0.725, 5.685, 17.989], [5.092, 5.746, 22.108], [6.206, 3.996, 21.818], [7.678, 7.495, 23.21], [7.575, 9.192, 19.985], [5.79, 2.231, 18.012], [3.683, 0.496, 21.63], [9.243, 2.521, 15.846], [6.53, 5.746, 23.633], [3.724, 9.248, 23.587], [8.936, 7.718, 19.453], [3.682, 7.5, 21.631], [3.782, 7.614, 19.506], [7.68, 0.496, 23.207], [0.959, 0.495, 21.826], [-0.154, 9.244, 22.111], [10.244, 5.742, 19.913], [8.834, 4.121, 19.562], [9.895, 7.636, 14.746], [5.093, 2.246, 22.109], [4.922, 2.182, 19.976], [9.815, 4.082, 17.885], [9.701, 2.27, 20.006], [0.957, 3.996, 21.83], [1.283, 5.743, 23.648], [3.726, 5.746, 23.584], [10.255, 9.22, 20.01], [6.531, 9.247, 23.636], [4.646, 5.718, 19.977], [6.286, 1.888, 13.057], [8.928, 4.002, 21.625], [3.679, 4.0, 21.628], [8.972, 5.745, 23.589], [8.179, 5.648, 14.333], [0.959, 7.49, 21.829], [6.324, 9.485, 18.401], [5.092, 9.247, 22.112], [6.028, 5.49, 18.487], [9.85, 7.13, 17.673], [6.208, 7.497, 21.819], [1.486, 4.527, 14.601], [2.738, 9.521, 18.804], [5.464, 7.538, 18.329], [3.141, 4.956, 14.525], [5.566, 1.439, 14.549], [6.686, 5.677, 16.58], [6.627, 9.597, 16.422], [0.508, 5.274, 15.885], [9.892, 5.965, 14.585], [6.624, 5.908, 14.926], [2.727, 9.729, 17.059], [10.067, 0.938, 17.696], [5.384, 9.036, 15.348], [3.77, 0.492, 19.695], [5.914, 7.442, 14.682], [8.601, 9.262, 17.875], [0.443, 5.263, 13.368], [1.344, 8.926, 16.557], [7.068, 3.662, 18.748], [9.172, -0.271, 15.219], [3.941, 8.766, 16.404], [2.596, 1.51, 14.674]]}, "run_times": ["melt and quench of 2 cells with the learned potential PET-MAD, 64 runs (166 atoms): 2,394 to 5,449 s each on 4 vCPUs (AMD EPYC, Intel Xeon).", "r²SCAN relaxation, 128 runs (166 atoms): 111 to 646 s each on 16 vCPUs (AMD EPYC, Intel Xeon).", "HSE06 single point, 4 runs (166 atoms): 408 to 1,117 s each on 16 vCPUs (AMD EPYC, Intel Xeon)."]}